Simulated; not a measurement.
{"formula": "BiNiIO6", "space_group": "P-31c", "property": "Bader charges", "method": {"name": "r²SCAN, with Bader's analysis of the density", "program": "our DFT code", "known_error": "In our tests on over 100 crystals, our DFT code's and VASP's mean charges of an element differed by 0.01 e in the median, and by about 0.3 e at most, in perchlorates, where our DFT code's match a calculation with all the electrons."}, "notes": ["A Bader charge is not an oxidation state: in a salt it's usually smaller, and in an alloy it also counts how the atoms share the space.", "Our own script averages the atoms' charges, and gives any maximum of the density on a bond between two like atoms of a non-metal or metalloid to those atoms.", "The values leave out spin–orbit coupling.", "The remaining notes are on the crystal's structure and ground state.", "With spin–orbit coupling a gap in r²SCAN is usually too narrow, so it needn't be nearer the real one than the gap without.", "r²SCAN can choose the wrong magnetic order, or give one to a crystal that really has none."], "caution": "The crystal's structure or ground state is in some doubt; see the notes after the results.", "values": {"mean_charges_e": {"Bi": 2.14, "Ni": 1.34, "I": 3.59, "O": -1.18}, "mean_basin_volumes_Å3": {"Bi": 17.8, "Ni": 8.7, "I": 8.6, "O": 13.5}}, "structure": {"cell": {"a": 5.196, "c": 9.91}, "sites": [["Bi", "2b", 0, 0, 0], ["Ni", "2c", "1/3", "2/3", 0.25], ["I", "2d", "2/3", "1/3", 0.25], ["O", "12i", 0.0216, 0.3784, 0.6422]], "relaxed_in": "r²SCAN", "starting_structure": "a calculated one from the Alexandria database"}, "ground_state": {"method": "r²SCAN", "program": "our DFT code", "energy_above_hull_meV_per_atom": 0, "magnetic_order": "antiferromagnetic"}, "notes_on_the_results": {"notes": ["The remaining notes are on the crystal's structure and ground state.", "The ground state's band edges weren't searched for again with spin–orbit coupling, so its gap with that may be too wide.", "Without a U, the gap in r²SCAN of a compound with moments on an open d shell can be several times too narrow."]}, "run_times": {"this_property": ["Our DFT code, r²SCAN single point with Bader charges (36 atoms, 96 k-points, spin-polarised): 2.9 min on 16 vCPUs (Intel Xeon)."]}}